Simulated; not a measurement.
{"formula": "Ba4Nb2TeO12", "space_group": "R3m", "property": "Seebeck coefficient against doping and temperature", "of": {"carriers": "holes"}, "method": {"name": "Boltzmann equation at a constant relaxation time, on r²SCAN's bands with spin–orbit coupling", "program": "The DFT code and BoltzTraP2 26.3.1", "known_error": "In our only tests with gaps over 1 eV in r²SCAN, on three oxides and TiCoSb, whose gaps reach 2.2 eV, it fell short of all 14 measured coefficients, typically by a third. Our checks add no k-points between the lines that a note describes, so a value can occasionally be off by several times what they show, above all where many bands cross near an edge, as in a supercell."}, "notes": ["Each mass is that of one parabolic band with as many holes and the same conductivity or Seebeck coefficient.", "While one sign of carrier conducts, the coefficient depends on how the relaxation time changes with energy, and not on its length. The second set of values has scattering in proportion to the density of states, which in doped crystals missed measurements by more, nearly always falling short, and sometimes had the wrong sign.", "Doping only moves the Fermi level in the static crystal's bands, which is crude at 10²¹ per cm³. Phonon drag and polarons are left out, and whether the crystal can be so doped or so heated isn't calculated.", "The remaining notes are on the crystal's structure and ground state.", "In a wide-gap oxide of Ti, V, Nb, Ta, Mo or W, the gap in r²SCAN is typically 0 to 15% below the measured edge of absorption, by our tests."], "caution": "Some of these results are doubtful; see the notes after them.", "values": {"net_doping_per_cm3": [1e+18, 1e+19, 1e+20, 1e+21], "seebeck_coefficient_microvolt_per_K": {"300 K": [797, 599, 401, 202], "600 K": [830, 632, 433, 231], "900 K": [843, 645, 446, 244]}, "seebeck_coefficient_with_scattering_by_density_of_states_microvolt_per_K": {"300 K": [768, 570, 375, 198], "600 K": [836, 637, 439, 240], "900 K": [850, 652, 453, 252]}, "seebeck_coefficient_by_axis_microvolt_per_K": {"a": {"300 K": [799, 601, 402, 203], "600 K": [831, 632, 434, 232], "900 K": [843, 644, 446, 244]}, "c": {"300 K": [721, 523, 325, 134], "600 K": [792, 593, 395, 201], "900 K": [880, 682, 484, 296]}}, "conductivity_over_relaxation_time_1e18_per_ohm_m_s": {"300 K": [0.005, 0.05, 0.5, 5.1], "600 K": [0.0047, 0.047, 0.47, 4.6], "900 K": [0.0041, 0.041, 0.4, 3.9]}, "conductivity_over_relaxation_time_by_axis_1e18_per_ohm_m_s": {"a": {"300 K": [0.0074, 0.074, 0.74, 7.6], "600 K": [0.0069, 0.069, 0.69, 6.8], "900 K": [0.006, 0.06, 0.6, 5.8]}, "c": {"300 K": [0.00033, 0.0033, 0.032, 0.25], "600 K": [0.00019, 0.0019, 0.018, 0.16], "900 K": [0.00016, 0.0016, 0.016, 0.15]}}, "fermi_level_below_the_valence_band_top_eV": {"300 K": [-0.17, -0.11, -0.05, 0.02], "600 K": [-0.39, -0.27, -0.15, -0.03], "900 K": [-0.63, -0.45, -0.27, -0.08]}, "conductivity_mass_in_electron_masses": {"300 K": [5.6, 5.6, 5.6, 5.5], "600 K": [6.0, 6.0, 6.0, 6.1], "900 K": [6.9, 6.9, 7.0, 7.2]}, "seebeck_mass_in_electron_masses": {"300 K": [11, 11, 10, 9.8], "600 K": [6.8, 6.8, 6.7, 6.3], "900 K": [5.0, 5.0, 5.0, 4.7]}, "highest_power_factor_over_relaxation_time_1e10_W_per_m_K2_s": {"300 K": 21, "600 K": 25, "900 K": 24}, "doping_at_that_power_factor_per_cm3": {"300 K": 1e+21, "600 K": 1e+21, "900 K": 1e+21}, "seebeck_coefficient_at_that_power_factor_microvolt_per_K": {"300 K": 202, "600 K": 231, "900 K": 244}, "gap_of_these_bands_eV": 3.36}, "structure": {"cell": {"a": 5.793, "c": 28.393}, "sites": [["Ba", "3a", 0, 0, 0], ["Ba", "3a", 0, 0, 0.1478], ["Ba", "3a", 0, 0, 0.4228], ["Ba", "3a", 0, 0, 0.576], ["Nb", "3a", 0, 0, 0.2854], ["Nb", "3a", 0, 0, 0.8642], ["Te", "3a", 0, 0, 0.7063], ["O", "9b", 0.161, 0.839, 0.7402], ["O", "9b", 0.1695, 0.8305, 0.5023], ["O", "9b", 0.1711, 0.8289, 0.9172], ["O", "9b", 0.1721, 0.8279, 0.3299]], "relaxed_in": "r²SCAN", "starting_structure": "a guess, made by putting other elements into another crystal's structure, and relaxing or resizing it with learned potentials"}, "ground_state": {"method": "r²SCAN", "program": "dft", "energy_above_hull_meV_per_atom": 1, "magnetic_order": "none"}, "notes_on_the_results": {"notes": ["The holes are so heavy that they may hop rather than move in bands, which the calculation assumes.", "The bands have a gap of 3.36 eV, against a gap of 3.38 eV without spin–orbit coupling.", "Within 0.3 eV of their top, the valence bands have maxima at Γ (one valley, shared by 2 bands) and at Γ (one valley, 0.04 eV lower).", "The sums count the calculated bands' states within 1.2 eV of the band edges, with BoltzTraP2's limit on the Fermi function's argument (fd._FD_XMAX) set to 60. For the second set, our script finds the mean squared velocity at each energy in bins of 0.005 meV, on up to eight randomly shifted k-meshes.", "BoltzTraP2 interpolated the bands from 253 k-points that symmetry leaves distinct, and misses further points near the edges by about 1 meV. The crystal's lattice planes lie up to 9.5 Å apart, so each k-point near a band edge was put on a line of 16 across the zone, at right angles to those planes. As a check, the sums were repeated with lines of half as many, and with a Fourier series that is smoother from one line to the next, each time with other random shifts. That changes the given tables of Seebeck coefficients and conductivities by 1% or less, with a coefficient's size taken as at least 86 μV/K and at most 500.", "The values without an axis are for grains of all orientations side by side. It can conduct under 5% as well along c as it does at best, so the coefficient there is of little use.", "The highest power factor is sought among the dopings of 10¹⁷ to 10²¹ per cm³ that give the coefficient the carriers' own sign, and leave the Fermi level within 0.5 eV of the gap. At 300, 600 and 900 K it is still rising at one of those limits."]}, "run_times": {"this_property": ["r²SCAN+SOC single point with band energies, 2 runs (19 atoms, 32 k-points): 30 s (bands at 28 k-points) and 71 s (bands at 113 k-points) on 16 vCPUs (AMD EPYC).", "r²SCAN+SOC single point with band energies (19 atoms, 32 k-points, bands at 142 k-points): 4.8 min on 16 vCPUs (Intel Xeon).", "BoltzTraP2, band interpolation and Boltzmann transport, 3 runs (19 atoms, 36 bands): from 37 s (129 irreducible k-points) to 45 s (253 irreducible k-points) on 4 vCPUs (Intel Xeon), summing to 2.0 min.", "BoltzTraP2, band interpolation and search for valleys (19 atoms, 36 bands, 117 irreducible k-points): 3 s on 4 vCPUs (Intel Xeon).", "Together these used 1.9 vCPU-hours."]}}